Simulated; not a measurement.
{"formula": "NaMn2VF8", "space_group": "Cmmm", "property": "band gap", "method": {"name": "HSE06, without phonons or spin–orbit coupling", "program": "dft", "known_error": "In our tests on 44 magnetic insulators of 3d metals, HSE06 missed the measured gap, mostly an edge of absorption, by 0.7 eV on average, and was usually too wide."}, "notes": ["Whether the gap is direct is judged in the zone of the magnetic cell, which is twice as large as the crystal's primitive cell and folds its bands.", "Excitations within a partly filled d shell can absorb light far below this gap.", "The remaining notes are on the crystal's structure and ground state.", "r²SCAN+U can choose the wrong magnetic order, or give one to a crystal that really has none."], "structure": {"cell": {"a": 6.868, "b": 6.886, "c": 6.575}, "sites": [["Na", "2a", 0, 0, 0], ["Mn", "4l", 0, 0.5, 0.248], ["V", "2d", 0, 0, 0.5], ["F", "4i", 0, 0.3134, 0], ["F", "4j", 0, 0.2942, 0.5], ["F", "8o", 0.1927, 0, 0.2881]], "relaxed_in": "r²SCAN+U (U = 1.7 eV on Mn and 1 eV on V)", "starting_structure": "a calculated one from the Alexandria database"}, "values": {"band_gap_eV": 3.4, "gap_type": "direct", "least_direct_gap_eV": 3.4, "sizes_of_the_largest_moments_within_atomic_spheres_μB": {"Mn": 4.24, "V": 1.55}}, "ground_state": {"method": "r²SCAN+U", "program": "dft", "energy_above_hull_meV_per_atom": 11, "band_gap_eV": 1.89, "magnetic_order": "antiferromagnetic"}, "run_times": {"this_property": ["HSE06 single point with band energies (24 atoms, 36 k-points, bands at 8 k-points, spin-polarised): 85 s on 16 vCPUs (Intel Xeon)."]}}